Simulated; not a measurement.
{"formula": "Fe3Si", "space_group": "I4/mmm", "property": "relaxed structure and formation energy", "method": {"name": "r²SCAN", "program": "dft", "known_error": "On magnetic metals in our tests, it missed measured formation enthalpies by 0.08 eV per atom and volumes by 2% on average. Its competing phases and elements may have used any of our builds. Put on one zero, their energies agreed within 0.13 meV per atom in nine of ten, but about one magnetic run in fifty ended in another state."}, "notes": ["The hull is built from a list of measured and predicted phases of these elements, in the same method. Most of those were relaxed by a learned potential and then loosely by DFT, which in a few left the potential's cell as it was.", "In our tests the cohesive energies of 22 transition metals missed by 0.4 eV per atom on average, and a compound carries its elements' errors in proportion.", "The states at the Fermi level are averaged over about 0.1 eV.", "A label such as Fe1 counts that element's sites, in the structure's order.", "The formation energy is relative to ferromagnetic bcc Fe and diamond Si.", "r²SCAN puts the magnetic metals Cr, Fe and Co too low in energy beside many of their compounds, so one that has been made can seem unstable, most of all where that element is among its competing phases. In our tests, the formation energies of CoSb, Co₂P, Zr₂Co, HfCo₂, FeGe, FeSi and Cr₃Si lay about 0.1 to 0.2 eV per atom above measured ones, but those of Pt's alloys with Cr or Fe (CrPt₃, FePt, FePt₃ and Fe₃Pt) lay about as far below.", "r²SCAN can give a metal moments that are too large, or that the real one lacks, and can choose the wrong order."], "values": {"formation_energy_eV_per_atom": -0.198, "energy_above_hull_meV_per_atom": 20, "cohesive_energy_eV_per_atom": 4.86, "band_gap_eV": 0.0, "states_at_fermi_level_per_eV_per_atom": 0.41, "unenhanced_sommerfeld_coefficient_mJ_per_K2_per_mol_of_atoms": 0.96, "density_g_per_cm3": 7.03, "volume_Å3_per_atom": 11.55, "magnetic_order": "ferromagnetic", "kind_of_order_is_decided_in_this_method": true, "net_moment_μB_per_formula_unit": 7.41, "dimensions_of_bonding": 3, "is_polar": false, "nearest_neighbours_Å": {"Fe–Fe": 2.51, "Fe–Si": 2.51}, "neighbours": {"Fe1": "8 Fe (4 at 2.51 and 4 at 2.53 Å) and 4 Si at 2.58 Å [cuboctahedron]", "Fe2": "4 Si at 2.51 Å and 8 Fe (4 at 2.53 and 4 at 2.58 Å) [cuboctahedron]", "Fe3": "8 Fe (4 at 2.51 and 4 at 2.58 Å) and 4 Si at 2.53 Å [cuboctahedron]", "Si": "12 Fe (4 at 2.51, 4 at 2.53 and 4 at 2.58 Å) [cuboctahedron]"}, "shortest_distances_of_other_pairs_Å": {"Si–Si": 3.57}, "lowest_mixture_of_other_formulas": [{"formula": "Fe5Si", "space_group": "P-3m1", "share_of_atoms": 0.6, "formation_energy_eV_per_atom": -0.156, "structure_is_from": "Alexandria"}, {"formula": "Fe5Si3", "space_group": "P6_3/mcm", "share_of_atoms": 0.4, "formation_energy_eV_per_atom": -0.239, "structure_is_from": "the Materials Project"}], "energy_above_that_mixture_meV_per_atom": -8}, "measured": ["Measured on Fe3Si (Fm-3m): band gap 0 eV (metallic, no gap).", "Measured on Fe3Si (Fm-3m): density 7.191 g/cm³ (single crystal, 293 K).", "Measured on Fe3Si (D0_3, Fm-3m): density 7.25 g/cm³ (from lattice parameters).", "Measured on Fe3Si (gupeiite, Fm-3m): density 7.15 g/cm³.", "Measured on Fe3Si (Fm-3m): formation enthalpy -93.8 kJ/mol, or -0.243 eV/atom (298 K).", "Measured on Fe3Si (Fm-3m): formation enthalpy -103 kJ/mol (at 298 K, by metal solution calorimetry).", "Measured on Fe3Si (D0_3 (AlFe3 type), Fm-3m): saturation moment per atom 1.21 μB (6.5 K).", "Measured on Fe3Si (D0_3, Fm-3m): saturation moment per atom 1.27 μB (6.5 K, bulk, prepared at 800 C).", "Measured on Fe3Si (Fm-3m): saturation moment per atom 1.2 μB (saturation magnetization).", "Measured on Fe3Si (Fm-3m): volume 11.34 Å³/atom (diffraction)."], "structure": {"cell": {"a": 3.573, "c": 14.48}, "sites": [["Fe", "4c", 0, 0.5, 0], ["Fe", "4d", 0, 0.5, 0.25], ["Fe", "4e", 0, 0, 0.1215], ["Si", "4e", 0, 0, 0.3714]], "relaxed_in": "r²SCAN", "before_relaxation": {"source": "a calculated one from the Alexandria database", "space_group": "I4/mmm", "cell": {"a": 3.567, "c": 14.404}, "sites": [["Fe", "4c", 0, 0.5, 0], ["Fe", "4d", 0, 0.5, 0.25], ["Fe", "4e", 0, 0, 0.123], ["Si", "4e", 0, 0, 0.3714]]}}, "notes_on_the_results": {"notes": ["DFT reaches this structure both by itself and after a learned potential has taken the relaxation's first steps. No distortion of lower symmetry was looked for, except any that an order of spins or orbitals brings, so the crystal may be unstable against one.", "The crystal lies 20 meV per atom above another structure of this formula, one from our own calculations in space group Pm-3n. That structure has a formation energy of −0.217 eV per atom and 11.7 Å³ per atom, and is listed with 8 atoms in its primitive cell. On its own mesh of k-points, that structure's gap is zero in r²SCAN.", "Another structure of this formula, a measured one (COD 9015475) in space group Fm-3m, lies 5 meV per atom below the crystal, which counts as a tie, and its volume is about 4% smaller."]}, "run_times": {"relaxation_and_ground_state": ["The learned potential PET-OMat, first guess at the structure, which DFT may not use (8 atoms): 9 s on 4 vCPUs (AMD EPYC).", "r²SCAN single point, 28 runs: from 9 s (8 atoms, 512 k-points, light settings) to 38 s (16 atoms, 256 k-points, spin-polarised, light settings) on 4 vCPUs (Intel Xeon), summing to 10 min.", "r²SCAN single point, 18 runs (spin-polarised): from 5 s (16 atoms, 256 k-points, light settings) to 36 s (32 atoms, 270 k-points) on 16 vCPUs, summing to 5.8 min.", "r²SCAN relaxation, 15 runs (spin-polarised): from 6 s (8 atoms, 400 k-points, 8 steps) to 5.0 min (32 atoms, 108 k-points, 25 steps) on 16 vCPUs, summing to 12 min.", "r²SCAN relaxation (8 atoms, 243 k-points, spin-polarised, 4 steps): 20 s on 4 vCPUs (Intel Xeon).", "r²SCAN single point with band energies (8 atoms, 972 k-points, bands at 223 k-points, spin-polarised): 24 s on 16 vCPUs (Intel Xeon).", "Together these used 5.7 vCPU-hours."]}}